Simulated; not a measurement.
{"material": "β-Al₀.₂₅In₀.₂₅Ga₁.₅O₃/β-Ga₂O₃ on β-Al₀.₂₅In₀.₂₅Ga₁.₅O₃(−201)", "family": "junctions of β-Ga₂O₃'s alloys", "design": {"substrate": "beta-Al0.25In0.25Ga1.5O3", "face": "-201", "first": "beta-Al0.25In0.25Ga1.5O3", "second": "beta-Ga2O3"}, "junction": "β-Al₀.₂₅In₀.₂₅Ga₁.₅O₃/β-Ga₂O₃ on β-Al₀.₂₅In₀.₂₅Ga₁.₅O₃(−201)", "structure": "β-gallia", "substrate": "β-Al₀.₂₅In₀.₂₅Ga₁.₅O₃", "face": "(−201)", "method": {"program": "dft", "version": "0.2.0 for most permittivities and relaxations of superlattices", "settings": "PAW at 520 eV. Each layer is relaxed in r²SCAN as a strained bulk crystal. Its band edges are those of a dielectric-dependent hybrid, which is PBE0 with its share of exact exchange set once to the inverse of the layer's electronic permittivity in r²SCAN. r²SCAN adds the shifts from a finer k-mesh and from spin–orbit coupling. The potentials at the atoms of an r²SCAN superlattice line up the two layers, whose middles are held while the interfaces relax, and the barriers are the mean of its two interfaces'."}, "check_against_measurements": {"summary": "The barrier for electrons was compared with 10 measured junctions of β-(Al,Ga)₂O₃ on β-Ga₂O₃ (Bhuiyan et al., 2020, 2021 and 2023; Wakabayashi et al., 2018), each a valence offset from photoemission plus measured gaps, with up to 52% Al, which was rounded to eighths. Its mean error was 0.07 eV in a value and 0.12 eV in a change between two junctions, but nine of the ten come from one laboratory and are uncertain by 0.15 to 0.2 eV, and four are on (100), which isn't offered here since its calculated value depends by up to 0.2 eV on where the alloy's cell is cut. The barrier for holes, on which the type of alignment rests, failed its check, and the face's effect, alloys with In or more Al, other substrates and the gaps are unchecked.", "properties": {"barrier for electrons": {"bar": "met", "least_change_taken_as_resolved": "0.2 eV"}}, "failed": {"barrier for holes": "an error in a change of 0.133 eV, against a bar of 0.06 and 0.125 for predicting no change"}}, "warnings": "An alloy is one small ordered cell, the interfaces are undoped, and the atoms don't vibrate. Whether a layer could be grown, or would relax its strain, separate or take another structure, is untested.", "definitions": "The barrier for electrons is the second layer's conduction edge less the first's, and that for holes is the first's valence edge less the second's. Of the four methods, the last is the result, and the only one that the check against measurements speaks of. The substrate only sets the lattice in the plane. Strain is positive under tension, against a lattice that in an alloy is interpolated linearly between calculated ones.", "barriers_from_the_first_layer_into_the_second_eV": {"r²SCAN": {"electrons": -0.135, "holes": 0.123}, "HSE06": {"electrons": -0.108, "holes": 0.123}, "dielectric-dependent hybrid": {"electrons": -0.134, "holes": 0.076}, "that hybrid with spin–orbit coupling": {"electrons": -0.134, "holes": 0.076}}, "calculated_alignment": "between straddling and staggered, as one barrier is under 0.1 eV", "layers": [{"material": "β-Al₀.₂₅In₀.₂₅Ga₁.₅O₃", "is_an_ordered_model_of_an_alloy": true, "strains_along_the_cell_vectors_in_the_plane_percent": [0.0, 0.0], "principal_strains_in_the_plane_percent": [0.0, 0.0], "strain_along_the_growth_percent": 0.0, "mean_bonds_A": {"In–O": 2.139, "Al–O": 1.954, "Ga–O": 2.01, "Ga–O in tetrahedra": 1.847}, "electronic_permittivity_r2scan": 3.71, "share_of_exact_exchange": 0.27, "orbitals_of_the_edges_r2scan": {"valence": {"O 2p": 0.985, "Ga 3d": 0.011}, "conduction": {"O 2s": 0.303, "O 2p": 0.036, "In 5s": 0.122, "Al 3s": 0.038, "Ga 4s": 0.486, "Ga 4p": 0.013}}, "gap_eV": {"r²SCAN": 2.905, "HSE06": 4.022, "dielectric-dependent hybrid": 4.948, "that hybrid with spin–orbit coupling": 4.949}, "structure_before_relaxing_A": {"symbols": ["O", "O", "O", "O", "O", "O", "O", "O", "O", "O", "O", "O", "In", "Al", "Ga", "Ga", "Ga", "Ga", "Ga", "Ga"], "cell": [[14.927203, 0.0, 0.0], [0.0, 3.07, 0.0], [3.448167, 0.0, 4.71088]], "positions": [[3.330658, 0.0, 1.022261], [10.79426, 1.535, 1.022261], [13.222811, 0.0, 1.036394], [5.75921, 1.535, 1.036394], [8.317657, 0.0, 1.248383], [15.781258, 1.535, 1.248383], [10.057713, 0.0, 3.462497], [2.594112, 1.535, 3.462497], [5.152559, 0.0, 3.674486], [12.61616, 1.535, 3.674486], [15.044712, 0.0, 3.688619], [7.58111, 1.535, 3.688619], [5.095938, 0.0, 0.028265], [12.559539, 1.535, 0.028265], [13.279432, 0.0, 4.682614], [5.815831, 1.535, 4.682614], [14.911299, 0.0, 1.813689], [7.447697, 1.535, 1.813689], [3.464071, 0.0, 2.897191], [10.927672, 1.535, 2.897191]]}, "structure_after_relaxing_A": {"symbols": ["O", "O", "O", "O", "O", "O", "O", "O", "O", "O", "O", "O", "In", "Al", "Ga", "Ga", "Ga", "Ga", "Ga", "Ga"], "cell": [[14.927203, 0.0, 0.0], [0.0, 3.07, 0.0], [3.472715, 0.0, 4.71103]], "positions": [[3.176659, -0.0, 1.067377], [10.917996, 1.535, 0.97317], [13.200905, -0.0, 0.967886], [5.86735, 1.535, 1.168017], [8.437297, 0.0, 1.248886], [15.684191, 1.535, 1.267164], [10.265239, 0.0, 3.389681], [2.512926, 1.535, 3.514893], [5.012165, -0.0, 3.726962], [12.737675, 1.535, 3.675811], [15.110143, 0.0, 3.694786], [7.47471, 1.535, 3.644826], [5.102785, -0.0, 0.001193], [12.561932, 1.535, -0.004019], [13.391003, 0.0, 4.691], [5.689195, 1.535, 4.706026], [14.83737, -0.0, 1.828343], [7.560993, 1.535, 1.789175], [3.347508, -0.0, 2.93122], [11.111134, 1.535, 2.827907]]}}, {"material": "β-Ga₂O₃", "is_an_ordered_model_of_an_alloy": false, "strains_along_the_cell_vectors_in_the_plane_percent": [1.29, 1.02], "principal_strains_in_the_plane_percent": [1.02, 1.29], "strain_along_the_growth_percent": -0.91, "mean_bonds_A": {"Ga–O": 2.009, "Ga–O in tetrahedra": 1.85}, "electronic_permittivity_r2scan": 3.8, "share_of_exact_exchange": 0.263, "orbitals_of_the_edges_r2scan": {"valence": {"O 2p": 0.985, "Ga 3d": 0.011}, "conduction": {"O 2s": 0.315, "O 2p": 0.009, "Ga 4s": 0.666, "Ga 4p": 0.009}}, "gap_eV": {"r²SCAN": 2.893, "HSE06": 4.037, "dielectric-dependent hybrid": 4.89, "that hybrid with spin–orbit coupling": 4.891}, "structure_before_relaxing_A": {"symbols": ["O", "O", "O", "O", "O", "O", "O", "O", "O", "O", "O", "O", "Ga", "Ga", "Ga", "Ga", "Ga", "Ga", "Ga", "Ga"], "cell": [[14.927203, 0.0, 0.0], [0.0, 3.07, 0.0], [3.40307, 0.0, 4.658467]], "positions": [[3.320872, 0.0, 1.010887], [10.784474, 1.535, 1.010887], [13.21289, 0.0, 1.024863], [5.749288, 1.535, 1.024863], [8.305706, 0.0, 1.234494], [15.769307, 1.535, 1.234494], [10.024567, 0.0, 3.423973], [2.560965, 1.535, 3.423973], [5.117383, 0.0, 3.633604], [12.580984, 1.535, 3.633604], [15.0094, 0.0, 3.64758], [7.545799, 1.535, 3.64758], [5.095667, 0.0, 0.027951], [12.559269, 1.535, 0.027951], [13.234605, 0.0, 4.630516], [5.771004, 1.535, 4.630516], [14.893936, 0.0, 1.79351], [7.430335, 1.535, 1.79351], [3.436336, 0.0, 2.864957], [10.899938, 1.535, 2.864957]]}, "structure_after_relaxing_A": {"symbols": ["O", "O", "O", "O", "O", "O", "O", "O", "O", "O", "O", "O", "Ga", "Ga", "Ga", "Ga", "Ga", "Ga", "Ga", "Ga"], "cell": [[14.927203, 0.0, 0.0], [0.0, 3.07, 0.0], [3.459927, 0.0, 4.648014]], "positions": [[3.347039, 0.0, 1.011514], [10.81064, 1.535, 1.011514], [13.247924, 0.0, 1.007037], [5.784322, 1.535, 1.007037], [8.32266, 0.0, 1.221542], [15.786261, 1.535, 1.221542], [10.06447, 0.0, 3.426472], [2.600868, 1.535, 3.426472], [5.139206, 0.0, 3.640976], [12.602807, 1.535, 3.640976], [15.040091, 0.0, 3.6365], [7.576489, 1.535, 3.6365], [5.098349, 0.0, 0.017062], [12.56195, 1.535, 0.017062], [13.288781, 0.0, 4.630951], [5.82518, 1.535, 4.630951], [14.921592, 0.0, 1.770072], [7.457991, 1.535, 1.770072], [3.465537, 0.0, 2.877942], [10.929139, 1.535, 2.877942]]}}], "superlattice": {"thicknesses_A": {"β-Al₀.₂₅In₀.₂₅Ga₁.₅O₃": 14.1, "β-Ga₂O₃": 13.9}, "atoms_held": [1, 4, 7, 10, 13, 16, 19, 22, 25, 28, 31, 34, 37, 40, 43, 46, 49, 52, 55, 58, 61, 64, 67, 70, 73, 76, 79, 82, 85, 88, 91, 94, 97, 100, 103, 106, 109, 112, 115, 118], "structure_before_relaxing_A": {"symbols": ["O", "O", "O", "O", "O", "O", "O", "O", "O", "O", "O", "O", "O", "O", "O", "O", "O", "O", "O", "O", "O", "O", "O", "O", "O", "O", "O", "O", "O", "O", "O", "O", "O", "O", "O", "O", "In", "In", "In", "Al", "Al", "Al", "Ga", "Ga", "Ga", "Ga", "Ga", "Ga", "Ga", "Ga", "Ga", "Ga", "Ga", "Ga", "Ga", "Ga", "Ga", "Ga", "Ga", "Ga", "O", "O", "O", "O", "O", "O", "O", "O", "O", "O", "O", "O", "O", "O", "O", "O", "O", "O", "O", "O", "O", "O", "O", "O", "O", "O", "O", "O", "O", "O", "O", "O", "O", "O", "O", "O", "Ga", "Ga", "Ga", "Ga", "Ga", "Ga", "Ga", "Ga", "Ga", "Ga", "Ga", "Ga", "Ga", "Ga", "Ga", "Ga", "Ga", "Ga", "Ga", "Ga", "Ga", "Ga", "Ga", "Ga"], "cell": [[14.927203, 0.0, 0.0], [0.0, 3.07, 0.0], [5.870723, 0.0, 28.077132]], "positions": [[3.176659, 0.0, 1.067377], [6.649374, 0.0, 5.778407], [10.122089, 0.0, 10.489437], [10.917996, 1.535, 0.97317], [14.390711, 1.535, 5.6842], [2.936223, 1.535, 10.39523], [13.200905, 0.0, 0.967886], [1.746417, 0.0, 5.678916], [5.219132, 0.0, 10.389946], [5.86735, 1.535, 1.168017], [9.340065, 1.535, 5.879047], [12.81278, 1.535, 10.590077], [8.437297, 0.0, 1.248886], [11.910012, 0.0, 5.959916], [15.382727, 0.0, 10.670946], [0.756988, 1.535, 1.267164], [4.229703, 1.535, 5.978194], [7.702418, 1.535, 10.689224], [10.265239, 0.0, 3.389681], [13.737954, 0.0, 8.100711], [17.210669, 0.0, 12.811741], [2.512926, 1.535, 3.514893], [5.985641, 1.535, 8.225923], [9.458356, 1.535, 12.936953], [5.012165, 0.0, 3.726962], [8.48488, 0.0, 8.437992], [11.957595, 0.0, 13.149022], [12.737675, 1.535, 3.675811], [16.21039, 1.535, 8.386841], [4.755902, 1.535, 13.097871], [15.110143, 0.0, 3.694786], [3.655655, 0.0, 8.405816], [7.12837, 0.0, 13.116846], [7.47471, 1.535, 3.644826], [10.947425, 1.535, 8.355856], [14.42014, 1.535, 13.066886], [5.102785, 0.0, 0.001193], [8.5755, 0.0, 4.712223], [12.048215, 0.0, 9.423253], [18.432655, 1.535, 28.073113], [1.107444, 1.535, 4.707011], [4.580159, 1.535, 9.418041], [13.391003, 0.0, 4.691], [16.863718, 0.0, 9.40203], [5.40923, 0.0, 14.11306], [5.689195, 1.535, 4.706026], [9.16191, 1.535, 9.417056], [12.634625, 1.535, 14.128086], [14.83737, 0.0, 1.828343], [3.382882, 0.0, 6.539373], [6.855597, 0.0, 11.250403], [7.560993, 1.535, 1.789175], [11.033708, 1.535, 6.500205], [14.506423, 1.535, 11.211235], [3.347508, 0.0, 2.93122], [6.820223, 0.0, 7.64225], [10.292938, 0.0, 12.35328], [11.111134, 1.535, 2.827907], [14.583849, 1.535, 7.538937], [3.129361, 1.535, 12.249967], [13.765184, 0.0, 15.144604], [17.225111, 0.0, 19.792618], [5.757835, 0.0, 24.440632], [6.301582, 1.535, 15.144604], [9.761509, 1.535, 19.792618], [13.221436, 1.535, 24.440632], [8.738866, 0.0, 15.140127], [12.198793, 0.0, 19.788141], [15.65872, 0.0, 24.436155], [16.202467, 1.535, 15.140127], [4.735191, 1.535, 19.788141], [8.195118, 1.535, 24.436155], [3.813602, 0.0, 15.354632], [7.273529, 0.0, 20.002646], [10.733456, 0.0, 24.65066], [11.277203, 1.535, 15.354632], [14.73713, 1.535, 20.002646], [18.197057, 1.535, 24.65066], [5.555412, 0.0, 17.559562], [9.015339, 0.0, 22.207576], [12.475266, 0.0, 26.85559], [13.019013, 1.535, 17.559562], [16.47894, 1.535, 22.207576], [19.938867, 1.535, 26.85559], [15.557351, 0.0, 17.774066], [19.017278, 0.0, 22.42208], [7.550002, 0.0, 27.070094], [8.093749, 1.535, 17.774066], [11.553676, 1.535, 22.42208], [15.013603, 1.535, 27.070094], [10.531033, 0.0, 17.76959], [13.99096, 0.0, 22.417604], [17.450887, 0.0, 27.065618], [17.994634, 1.535, 17.76959], [6.527358, 1.535, 22.417604], [9.987285, 1.535, 27.065618], [15.516494, 0.0, 14.150152], [4.049218, 0.0, 18.798166], [7.509145, 0.0, 23.44618], [8.052892, 1.535, 14.150152], [11.512819, 1.535, 18.798166], [14.972746, 1.535, 23.44618], [8.779723, 0.0, 18.764041], [12.23965, 0.0, 23.412055], [15.699577, 0.0, 28.060069], [16.243325, 1.535, 18.764041], [19.703252, 1.535, 23.412055], [8.235976, 1.535, 28.060069], [10.412534, 0.0, 15.903162], [13.872461, 0.0, 20.551176], [17.332388, 0.0, 25.19919], [17.876136, 1.535, 15.903162], [6.40886, 1.535, 20.551176], [9.868787, 1.535, 25.19919], [13.883682, 0.0, 17.011032], [17.343609, 0.0, 21.659046], [5.876333, 0.0, 26.30706], [6.420081, 1.535, 17.011032], [9.880008, 1.535, 21.659046], [13.339935, 1.535, 26.30706]]}, "structure_after_relaxing_A": {"symbols": ["O", "O", "O", "O", "O", "O", "O", "O", "O", "O", "O", "O", "O", "O", "O", "O", "O", "O", "O", "O", "O", "O", "O", "O", "O", "O", "O", "O", "O", "O", "O", "O", "O", "O", "O", "O", "In", "In", "In", "Al", "Al", "Al", "Ga", "Ga", "Ga", "Ga", "Ga", "Ga", "Ga", "Ga", "Ga", "Ga", "Ga", "Ga", "Ga", "Ga", "Ga", "Ga", "Ga", "Ga", "O", "O", "O", "O", "O", "O", "O", "O", "O", "O", "O", "O", "O", "O", "O", "O", "O", "O", "O", "O", "O", "O", "O", "O", "O", "O", "O", "O", "O", "O", "O", "O", "O", "O", "O", "O", "Ga", "Ga", "Ga", "Ga", "Ga", "Ga", "Ga", "Ga", "Ga", "Ga", "Ga", "Ga", "Ga", "Ga", "Ga", "Ga", "Ga", "Ga", "Ga", "Ga", "Ga", "Ga", "Ga", "Ga"], "cell": [[14.927203, 0.0, 0.0], [0.0, 3.07, 0.0], [5.870723, 0.0, 28.077132]], "positions": [[3.181864, 0.0, 1.095572], [6.649374, 0.0, 5.778407], [10.136029, 0.0, 10.480215], [10.938131, 1.535, 0.979099], [14.390711, 1.535, 5.6842], [2.92006, 1.535, 10.427895], [13.223992, 0.0, 0.970999], [1.746417, 0.0, 5.678916], [5.221915, 0.0, 10.37491], [5.860884, 1.535, 1.174617], [9.340065, 1.535, 5.879047], [12.833264, 1.535, 10.609655], [8.444536, 0.0, 1.265455], [11.910012, 0.0, 5.959916], [15.375784, -0.0, 10.648806], [0.762744, 1.535, 1.276392], [4.229703, 1.535, 5.978194], [7.709785, 1.535, 10.698123], [10.272144, 0.0, 3.394976], [13.737954, 0.0, 8.100711], [17.036011, -0.0, 12.866019], [2.513972, 1.535, 3.522198], [5.985641, 1.535, 8.225923], [9.520427, 1.535, 12.910355], [5.021647, 0.0, 3.734609], [8.48488, 0.0, 8.437992], [12.046062, 0.0, 13.114563], [12.747322, 1.535, 3.674969], [16.21039, 1.535, 8.386841], [4.634919, 1.535, 13.099915], [15.114746, 0.0, 3.701523], [3.655655, 0.0, 8.405816], [7.035405, -0.0, 13.107633], [7.475384, 1.535, 3.64773], [10.947425, 1.535, 8.355856], [14.558439, 1.535, 13.105915], [5.089278, -0.0, 0.009212], [8.5755, 0.0, 4.712223], [12.063228, 0.0, 9.432753], [18.45995, 1.535, 28.083687], [1.107444, 1.535, 4.707011], [4.577423, 1.535, 9.433074], [13.392057, 0.0, 4.700223], [16.863718, 0.0, 9.40203], [5.308477, -0.0, 14.105639], [5.696217, 1.535, 4.716297], [9.16191, 1.535, 9.417056], [12.760322, 1.535, 14.074368], [14.848174, 0.0, 1.844789], [3.382882, 0.0, 6.539373], [6.849431, -0.0, 11.235116], [7.557957, 1.535, 1.792477], [11.033708, 1.535, 6.500205], [14.534453, 1.535, 11.241457], [3.357046, 0.0, 2.956492], [6.820223, 0.0, 7.64225], [10.361124, 0.0, 12.338758], [11.116765, 1.535, 2.837184], [14.583849, 1.535, 7.538937], [2.97847, 1.535, 12.303895], [13.759796, -0.0, 15.114361], [17.225111, 0.0, 19.792618], [5.741088, -0.0, 24.449868], [6.282922, 1.535, 15.141765], [9.761509, 1.535, 19.792618], [13.237646, 1.535, 24.40939], [8.715719, -0.0, 15.136145], [12.198793, 0.0, 19.788141], [15.653048, -0.0, 24.451152], [16.210266, 1.535, 15.1223], [4.735191, 1.535, 19.788141], [8.173761, 1.535, 24.418007], [3.808112, -0.0, 15.342356], [7.273529, 0.0, 20.002646], [10.740442, 0.0, 24.67397], [11.268601, 1.535, 15.35021], [14.73713, 1.535, 20.002646], [18.186794, 1.535, 24.640295], [5.550163, -0.0, 17.558057], [9.015339, 0.0, 22.207576], [12.658936, 0.0, 26.804537], [13.01958, 1.535, 17.552642], [16.47894, 1.535, 22.207576], [19.870724, 1.535, 26.880519], [15.548468, -0.0, 17.764614], [19.017278, 0.0, 22.42208], [7.451529, -0.0, 27.112575], [8.085541, 1.535, 17.77605], [11.553676, 1.535, 22.42208], [15.139175, 1.535, 27.072884], [10.526369, -0.0, 17.764212], [13.99096, 0.0, 22.417604], [17.541756, 0.0, 27.075396], [17.991194, 1.535, 17.765254], [6.527358, 1.535, 22.417604], [9.839097, 1.535, 27.025536], [15.525841, 0.0, 14.131159], [4.049218, 0.0, 18.798166], [7.492949, -0.0, 23.435038], [8.025604, 1.535, 14.139255], [11.512819, 1.535, 18.798166], [14.977941, 1.535, 23.428005], [8.780096, 0.0, 18.755625], [12.23965, 0.0, 23.412055], [15.80257, 0.0, 28.072293], [16.235975, 1.535, 18.752256], [19.703252, 1.535, 23.412055], [8.106304, 1.535, 28.112991], [10.398702, -0.0, 15.888011], [13.872461, 0.0, 20.551176], [17.334978, 0.0, 25.21425], [17.876187, 1.535, 15.896759], [6.40886, 1.535, 20.551176], [9.838991, 1.535, 25.165697], [13.874409, -0.0, 16.983591], [17.343609, 0.0, 21.659046], [5.802444, -0.0, 26.321515], [6.414781, 1.535, 17.00472], [9.880008, 1.535, 21.659046], [13.499381, 1.535, 26.2519]]}}, "run_times": ["r²SCAN relaxation of a strained layer in the DFT code, 2 runs (20 atoms): 26 to 62 s each on 16 vCPUs (AMD EPYC, Intel Xeon).", "r²SCAN bands and permittivity of a strained layer in the DFT code, 2 runs (20 atoms): 82 to 164 s each on 16 vCPUs (Intel Xeon).", "r²SCAN, HSE06, dielectric-dependent hybrid and spin–orbit levels of a strained layer in the DFT code, 2 runs (20 atoms): 68 to 74 s each on 16 vCPUs (Intel Xeon).", "r²SCAN relaxation of the superlattice (120 atoms): 62 s on 16 vCPUs (AMD EPYC)."]}